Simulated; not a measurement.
{"formula": "Sr3Zn8", "space_group": "Immm", "property": "optical response and colour of a metal", "method": {"name": "r²SCAN", "program": "dft", "known_error": "In our tests on 21 metals, its reflectance near 633 nm missed the measured one by 4 percentage points in the median, but by 19 to 28 in copper, TiN and AuAl₂, and in an earlier test by 38 in VN."}, "notes": ["The spectrum is that of independent particles, without local fields or spin–orbit coupling. The free electrons' damping isn't calculated, but taken as 0.1 eV. The transitions between bands are smeared by 0.1 eV, and their lifetimes, which would smooth peaks and dips, are left out.", "A reflectance is a flat surface's at normal incidence, and the colour is that of its mirror reflection in daylight. They and ε are means over polarisations. The film is free-standing and has that mean ε, and the sunlight is AM1.5G. The sphere is far smaller than the wavelength, and a value for a range is a mean over photon energy.", "The lowest plasmon is taken as the first energy at which ε₁ rises through zero with an ε₂ under 2, or under 5 if that zero is sharp. The strongest peak of energy loss can lie far higher. Over 8 eV ε₁ often grazes zero, so the plasmon can be many eV wide, and another zero could have counted. Its energy hasn't been tested against measurement."], "structure": {"cell": {"a": 4.365, "b": 4.416, "c": 26.056}, "sites": [["Sr", "2a", 0, 0, 0], ["Sr", "4j", 0.5, 0, 0.3493], ["Zn", "4i", 0, 0, 0.2494], ["Zn", "4i", 0, 0, 0.4498], ["Zn", "4j", 0.5, 0, 0.1006], ["Zn", "4j", 0.5, 0, 0.1993]], "relaxed_in": "r²SCAN", "starting_structure": "a calculated one from the Alexandria database"}, "values": {"unscreened_plasma_energy_of_free_electrons_eV": 4.76, "least_unscreened_plasma_energy_over_polarisations_eV": 3.85, "polarisation_of_plasmon_and_onset": "along b", "lowest_plasmon_eV": 10.49, "interband_onset_eV": null, "reflectance_percent": {"450 nm": 66, "550 nm": 71, "633 nm": 76, "650 nm": 77}, "permittivity_at_633_nm": {"ε1": -15, "ε2": 9.7}, "interband_ε2": {"0.5 eV": 83, "0.75 eV": 48, "1 eV": 33, "1.25 eV": 25, "1.5 eV": 21, "2 eV": 9.0, "3 eV": 4.1, "5 eV": 3.7}, "plasmonic_quality_−ε1/ε2_at_633_nm": 1.5, "colour_CIELAB": {"L*": 88, "a*": 1, "b*": 5, "C*": 5}, "sunlight_absorbed_by_an_opaque_piece_percent": 26, "daylight_through_a_10_nm_film_percent": 40, "width_of_hyperbolic_range_eV": 0.0, "absorption_of_a_small_sphere_in_water_um2_per_um3": {"400 to 700 nm": 32, "700 to 1350 nm": 4.0}, "mean_interband_ε2_from_800_to_2500_nm": 38}, "ground_state": {"method": "r²SCAN", "program": "dft", "energy_above_hull_meV_per_atom": 6, "magnetic_order": "none"}, "notes_on_the_results": {"notes": ["The free electrons' plasma energy is 4.76 eV (5.1 along a, 5.2 along b and 3.9 along c). The plasmon is given for light polarised along b, where the crystal conducts best. With the transitions between bands, the lowest plasmon lies at 10.49 eV, where that polarisation's ε₁ rises through zero and ε₂, with the free electrons' part, is 0.56.", "Up to 8 eV, the mean ε₂ of the transitions between bands has a local peak of 5.7 at 3.8 eV. For light polarised along b, the ε₂ of the transitions between bands is already over 1 at 0.3 eV, the lowest energy that is looked at, so no onset is given. A clear window, in which it stays under 1 just above the plasmon, is looked for only where the plasmon lies under 5 eV.", "At 633 nm, by axis, ε is −8.9 + 8.6i along a, −16 + 12i along b and −20 + 8.3i along c. Depending on the polarisation, it reflects 67% along a, 76% along b and 85% along c, a contrast of 18 points.", "Between 0.5 and 5 eV, a small sphere of it in water absorbs with its most prominent peak at 3.09 eV, where its cross-section for each volume is 86 μm² per μm³ and ε is −2.9 + 2.6i for the polarisation that absorbs most. By 5 eV that cross-section has risen further, to 116. The sphere's plasmon needs ε₁ near −3.5 and a small ε₂.", "From 3.42 eV to 3.67 eV, ε₁ is negative for one polarisation and positive for another. But to count as hyperbolic it has to be larger in size than ε₂ in both, and no such range is 0.05 eV wide. Within that stretch it comes nearest at 3.52 eV, where ε is −1.8 + 5.9i along a, −2.7 + 4.8i along b and 0.59 + 5.0i along c."]}, "run_times": {"this_property": ["r²SCAN single point with independent-particle optics (11 atoms, 240 k-points, 153 bands, k·p interpolation between the k-points): 3.6 min on 4 vCPUs (AMD EPYC)."]}}